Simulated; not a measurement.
{"formula": "Sc6Se5", "space_group": "C2/m", "property": "orbital make-up of the electronic states", "method": {"name": "r²SCAN, with Löwdin's projections of the states", "program": "our DFT code", "known_error": "In our tests on 61 crystals, our DFT code and VASP agreed within 0.05 eV on a centre and 1 point on a share nine times in ten, but another choice of orbitals often changes a share by 10 to 60% of itself, and typically moves a centre by 0.1 eV, or by 0.3 for an early metal's d and 0.7 for a metal's p."}, "notes": ["Our DFT code projects the states on free atoms' orbitals, made orthogonal by Löwdin's method, and our own script averages over energy, so counts and shares are approximate.", "A shell's centre is the mean energy of the middle 80% of its filled states, over all its element's atoms, and its marks are the means around their 10% and 90% points. Its count includes its share of the bonds, so a formally empty shell has one too.", "Energies are from the Fermi level, and states are counted down to −17 eV. A shell may have gaps between its marks, so its centre is a mean and needn't be a level. Weight in a distant band can pull a mark far out, and the centre too.", "Densities of states are of both spins, and are converged to about 5%, except beside narrow peaks and in dips. Those at the Fermi level are averaged over about 0.1 eV, so beside a steep edge they take in its tail.", "The rest of the states lies in shells that aren't named, such as most elements' outer s, or in no orbital, as between the atoms. Most metals' empty p shells aren't projected on, so their neighbours' counts and shares take in part of that weight.", "The d shell of Sc is wide enough to take in part of the neighbours' states, so its weight in the filled states and at the Fermi level can be too high.", "These states are calculated without spin–orbit coupling, which would split Se 4p."], "values": {"filled_shells": {"Sc 3d": {"electrons_per_atom": 2.0, "centre_eV": -2.82, "lower_mark_eV": null, "upper_mark_eV": -0.3}, "Se 4p": {"electrons_per_atom": 4.7, "centre_eV": -5.35, "lower_mark_eV": -6.7, "upper_mark_eV": -4.2}}, "states_at_the_fermi_level_per_eV_per_atom": 0.56, "mean_states_per_eV_per_atom_in_ranges_from_the_fermi_level": {"−1.5 to 0 eV": 0.46, "−0.3 to 0 eV": 0.48, "0 to 0.3 eV": 0.69, "0 to 1.5 eV": 1.12}, "shares_at_the_fermi_level_percent": {"Sc 3d": 88, "Se 4p": 4, "the rest": 8}, "states_at_the_fermi_level_per_eV_per_atom_of_its_element": {"Sc 3d": 0.91, "Se 4p": 0.049}}, "structure": {"cell": {"a": 6.592, "b": 11.411, "c": 6.601, "beta": 109.57}, "sites": [["Sc", "4i", 0.2505, 0, 0.7529], ["Sc", "8j", 0.2471, 0.3335, 0.7455], ["Se", "2a", 0, 0, 0], ["Se", "4g", 0, 0.3309, 0], ["Se", "4h", 0, 0.1654, 0.5]], "relaxed_in": "r²SCAN", "starting_structure": "a calculated one from the Alexandria database"}, "ground_state": {"method": "r²SCAN", "program": "our DFT code", "energy_above_hull_meV_per_atom": 58, "magnetic_order": "none"}, "notes_on_the_results": {"notes": ["Part of Sc 3d lies far down, among the s bands, which pull its lower mark down to −8.5 eV, so that isn't given as a value.", "Within 1.5 eV of the Fermi level the density of states, per eV and atom and averaged over about 0.1 eV, is highest (2.03) at the upper end of that range. Within 1.5 eV of the Fermi level it is lowest (0.23) at −1.15 eV."]}, "run_times": {"this_property": ["Our DFT code, r²SCAN single point with density of states (11 atoms, 294 k-points, 1,584-point k-mesh for the density of states): 51 s on 16 vCPUs (AMD EPYC)."]}}